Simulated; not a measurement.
{"formula": "CaB3O4(OH)3·H2O", "space_group": "P2_1", "property": "orbital make-up of the electronic states", "method": {"name": "r²SCAN, with Löwdin's projections of the states", "program": "our DFT code", "known_error": "In our tests on 61 crystals, our DFT code and VASP agreed within 0.05 eV on a centre and 1 point on a share nine times in ten, but another choice of orbitals often changes a share by 10 to 60% of itself, and typically moves a centre by 0.1 eV, or by 0.3 for an early metal's d and 0.7 for a metal's p."}, "notes": ["Our DFT code projects the states on free atoms' orbitals, made orthogonal by Löwdin's method, and our own script averages over energy, so counts and shares are approximate.", "A shell's centre is the mean energy of the middle 80% of its filled states, over all its element's atoms, and its marks are the means around their 10% and 90% points. Its count includes its share of the bonds, so a formally empty shell has one too.", "What a shell has below the lowest energy that is counted, as in the 2s bands of N, O and F, is left out, so its count can be short.", "Energies are from the valence-band top, and states are counted down to −12 eV. A shell may have gaps between its marks, so its centre is a mean and needn't be a level. Weight in a distant band can pull a mark far out, and the centre too.", "The shares of the highest filled and the lowest empty state are means over any states that are degenerate with them. Those within 0.3 eV can differ, since a flatter band nearby can outweigh that state.", "The empty d shell of Ca is projected on for the shares, and not for the counts.", "The d shell of Ca is wide enough to take in part of the neighbours' states, so its weight in the filled states can be too high.", "The remaining notes are on the crystal's structure and ground state.", "The gap in r²SCAN is typically 20 to 30% too narrow, by our tests."], "caution": "Some of these results are doubtful; see the notes after them.", "values": {"filled_shells": {"H 1s": {"electrons_per_atom": 0.4, "centre_eV": -6.33, "lower_mark_eV": -7.9, "upper_mark_eV": -3.5}, "B 2p": {"electrons_per_atom": 1.1, "centre_eV": -5.12, "lower_mark_eV": -7.4, "upper_mark_eV": -2.4}, "O 2p": {"electrons_per_atom": 5.0, "centre_eV": -3.06, "lower_mark_eV": -7.2, "upper_mark_eV": -0.5}}, "shares_within_0.3_eV_of_the_valence_band_top_percent": {"O 2p": 98, "the rest": 1}, "shares_within_0.3_eV_of_the_conduction_band_bottom_percent": {"H 1s": 25, "O 2p": 5, "Ca 3d": 5, "B 2p": 2, "the rest": 63}, "shares_of_the_highest_filled_state_percent": {"O 2p": 98, "the rest": 1}, "shares_of_the_lowest_empty_state_percent": {"H 1s": 25, "Ca 3d": 4, "O 2p": 4, "B 2p": 1, "the rest": 67}}, "structure": {"cell": {"a": 6.063, "b": 11.203, "c": 8.726, "beta": 110.3}, "sites": [["Ca", "2a", 0.2389, -0.0004, 0.3852], ["Ca", "2a", 0.2359, 0.0806, 0.8842], ["H", "2a", 0.1782, 0.6833, 0.0615], ["H", "2a", 0.1549, 0.3652, 0.6372], ["H", "2a", 0.2016, 0.2645, 0.3279], ["H", "2a", 0.1945, 0.8147, 0.8208], ["H", "2a", 0.2663, 0.7565, 0.3174], ["H", "2a", 0.3637, 0.2061, 0.1687], ["H", "2a", 0.3627, 0.869, 0.6682], ["H", "2a", 0.4691, 0.2844, 0.7806], ["H", "2a", 0.4772, 0.8095, 0.0396], ["H", "2a", 0.472, 0.2634, 0.5512], ["B", "2a", 0.0009, 0.7353, 0.5279], ["B", "2a", -0.0018, 0.3382, 0.029], ["B", "2a", 0.1828, 0.5704, 0.4184], ["B", "2a", 0.185, 0.4962, 0.9149], ["B", "2a", 0.3365, 0.6162, 0.712], ["B", "2a", 0.3361, 0.4565, 0.2113], ["O", "2a", 0.0134, 0.1369, 0.5907], ["O", "2a", 0.0127, 0.9323, 0.0937], ["O", "2a", 0.0277, 0.7193, 0.0464], ["O", "2a", 0.01, 0.3527, 0.5473], ["O", "2a", 0.2059, 0.2133, 0.4209], ["O", "2a", 0.1826, 0.5311, 0.2708], ["O", "2a", 0.183, 0.5397, 0.7687], ["O", "2a", 0.1988, 0.8657, 0.9138], ["O", "2a", 0.227, 0.3409, 0.162], ["O", "2a", 0.224, 0.7317, 0.6636], ["O", "2a", 0.3573, 0.5186, 0.0623], ["O", "2a", 0.3616, 0.5562, 0.5635], ["O", "2a", 0.4052, 0.806, 0.3594], ["O", "2a", 0.4008, 0.2729, 0.8666], ["O", "2a", 0.4286, 0.9492, 0.6683], ["O", "2a", 0.4285, 0.1255, 0.1677]], "relaxed_in": "r²SCAN", "starting_structure": "a measured one from the Crystallography Open Database"}, "ground_state": {"method": "r²SCAN", "program": "our DFT code", "energy_above_hull_meV_per_atom": 1, "magnetic_order": "none"}, "notes_on_the_results": {"notes": ["The rest of the states lies in shells that aren't named, such as most elements' outer s, or in no orbital, as between the atoms. At the conduction-band bottom it is so large that the named shells are a poor description. Most metals' empty p shells aren't projected on, so their neighbours' counts and shares take in part of that weight."]}, "run_times": {"this_property": ["Our DFT code, r²SCAN single point with density of states, 2 runs (68 atoms, 45 k-points, 350-point k-mesh for the density of states): 5.3 to 5.7 min each on 16 vCPUs (Intel Xeon).", "Of these, the runs added for the analysis of the shells (methods run: r²SCAN) used 84 vCPU-minutes.", "Of these, the runs added for the analysis of the band edges (methods run: r²SCAN) used 91 vCPU-minutes.", "A calculation may also rest on runs that weren't added for it."]}}